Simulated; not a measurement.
{"formula": "ZnSc2O4", "space_group": "Fd-3m", "property": "doping limits", "method": {"name": "r²SCAN supercells of the charged native defects, at one k-point, corrected for their size, and set against HSE06's band edges", "program": "VASP 6.6.1, with our DFT code for the band edges and the permittivity, and pydefect 0.10.1 for the correction", "known_error": "Where two crystals' limits differed by 0.75 eV or more, the one with the lower value had reached the higher measured carrier density in 26 of 26 p-type pairs, mostly against three oxides, and 36 of 47 n-type ones, and in wide gaps the limits can be too hopeful by 0.7 eV or more."}, "notes": ["The limits are from vacancies of Zn, Sc and O; interstitial Zn, Sc and O; the antisites O on Zn, O on Sc, Zn on O, Sc on O, Sc on Zn and Zn on Sc. Net charges are in brackets, with any spin. With its electrons paired, each is taken at its usual charges, or, if it has none, at growing charges of both signs, up to one that is too great for it, and beyond 4 only as far as its ions' full charges lead. Unpaired electrons are tried where one of those states has a level for them. A listed state needn't be the defect's stable one anywhere in the gap, and at a high charge may include carriers that the host traps beside it. The supercell has 84 atoms, and its images lie 10.7 Å apart. There, at one mean-value k-point, away from Γ, VASP relaxed 66 defect structures with PBEsol, and then, with r²SCAN, each defect's best at each charge that it held. A relaxation stops, often at its first step in the second functional, once it is predicted to gain under 4 meV more in the first or 8 meV in the second, and that gain is counted. One that runs out of steps may have up to 50 meV left. The size correction (after Kumagai and Oba) uses a static permittivity of 15.5.", "A limit is the Fermi level at which the first of these native defects costs nothing, and says nothing of whether a dopant dissolves or is shallow.", "The remaining notes are on the crystal's structure and ground state.", "The gap in r²SCAN is typically 20 to 30% too narrow, by our tests."], "caution": "Some of these results are doubtful; see the notes after them.", "structure": {"origin_choice": 2, "cell": {"a": 8.727}, "sites": [["Zn", "8a", 0.125, 0.125, 0.125], ["Sc", "16d", 0.5, 0.5, 0.5], ["O", "32e", 0.2587, 0.2587, 0.2587]], "relaxed_in": "r²SCAN", "starting_structure": "a calculated one from the Open Quantum Materials Database"}, "values": {"host_band_gap_eV": 4.88, "p_type_limit_above_valence_band_eV": 1.86, "n_type_limit_below_conduction_band_eV": 1.09, "growth_for_these_limits": "the best for each doping"}, "ground_state": {"method": "r²SCAN", "program": "our DFT code", "energy_above_hull_meV_per_atom": 41, "magnetic_order": "none"}, "notes_on_the_results": {"notes": ["Aligned by the mean electrostatic potential, HSE06's valence-band top lies 0.75 eV below r²SCAN's, and its conduction-band bottom 0.47 eV above r²SCAN's, whose gap is 3.66 eV with the supercell's settings. The chemical potentials are bounded by the crystal's competing phases, calculated in our DFT code with r²SCAN at 0 K, and by O₂ at 1000 K and 1 bar, with free energies from CODATA and the NIST-JANAF tables. Any lower form of its own formula is ignored. These energies put the crystal 41 meV per atom above its competing phases of other formulas, so it is taken as level with them, which narrows the chemical potentials' range or fixes them.", "p-type limit: 1.86 eV, counted from the valence-band top into the gap. With the Fermi level there, Sc on Zn (+) costs nothing. This is with chemical potentials, counted from the elements at 0 K, of −2.17 eV for Zn, −7.99 eV for Sc and −1.10 eV for O, in equilibrium with O₂ gas at 1000 K and 1 bar, solid Sc₂O₃ from the Materials Project and solid ZnO from the Materials Project.", "In that growth, with the Fermi level at the valence-band top, the formation energies, in the order in which the donors would pin it, are −1.86 eV for Sc on Zn (+), −3.39 eV for interstitial Sc (3+), −2.14 eV for interstitial Zn (2+), −3.17 eV for Sc on O (5+), −1.22 eV for the O vacancy (2+), −2.34 eV for Zn on O (4+), −0.70 eV for Sc on O (4+, spin 1/2), −0.14 eV for Zn on O (3+, spin 1/2), 1.11 eV for Sc on O (3+), 1.78 eV for Zn on O (2+), 1.88 eV for the O vacancy (+, spin 1/2), 4.68 eV for O on Zn (2+), 5.50 eV for Sc on O (2+, spin 1/2), 5.07 eV for O on Zn (+, spin 1/2), 5.78 eV for O on Sc (+) and 10.93 eV for Sc on O (+). Sc on Zn (+) has 4 O at 2.02 Å, where Zn had 4 O at 2.02 Å.", "n-type limit: 1.09 eV, counted from the conduction-band bottom into the gap. With the Fermi level there, Zn on Sc (−) costs nothing. This is with chemical potentials, counted from the elements at 0 K, of 0.00 eV for Zn, −4.73 eV for Sc and −3.27 eV for O, in equilibrium with elemental Zn, solid Sc₂O₃ from the Materials Project and solid ZnO from the Materials Project.", "In that growth, with the Fermi level at the conduction-band bottom, the formation energies, in the order in which the acceptors would pin it, are −1.09 eV for Zn on Sc (−), −1.52 eV for the Sc vacancy (3−), −0.57 eV for the Zn vacancy (2−), 0.46 eV for O on Sc (5−), 1.33 eV for O on Zn (4−), 1.91 eV for O on Sc (4−, spin 1/2), 1.54 eV for interstitial O (2−), 1.66 eV for the Sc vacancy (2−, spin 1/2), 2.76 eV for O on Sc (3−), 3.14 eV for O on Zn (3−, spin 1/2), 4.58 eV for O on Zn (2−), 5.46 eV for O on Sc (2−, spin 1/2), 3.51 eV for interstitial O (−, spin 1/2), 7.11 eV for O on Zn (−, spin 1/2), 8.45 eV for O on Sc (−) and 9.36 eV for Sc on O (−). Zn on Sc (−) has 6 O at 2.15 Å, where Sc had 6 O at 2.11 Å.", "HSE06 often falls short in a gap this wide. DD-RSH-CAM, a hybrid whose exact exchange follows the crystal's screening in r²SCAN, puts the band edges 6.4 eV apart, by our DFT code and without spin–orbit coupling. In oxides that is often 0.5 eV or more too wide. With its edges in place of HSE06's, the same defects would give a p-type limit of 2.80 eV and an n-type limit of 1.67 eV. In our tests on four oxides and nitrides, published n-type limits lay within about 0.2 eV of DD-RSH-CAM's, and three p-type ones between the two hybrids'.", "O on Zn (4+), O on Zn (3+), O on Sc (3+) and O on Sc (2+) are left out, since each doesn't hold that charge here, and takes electrons from the valence band or from distant atoms. Zn on O (2−), Zn on O (−), Sc on O (3−) and Sc on O (2−) are left out, since each doesn't hold that charge here, and gives electrons to the conduction band or to distant atoms. Whether a defect holds a charge was tested only in PBEsol or r²SCAN, so a state that is left out might be held with the Fermi level between r²SCAN's band edge and HSE06's. A hole or an electron in a wide orbital that is made of a band's own states is taken to move with that band's edge from r²SCAN to HSE06. The formation energies above include that change, which is 0.95 eV for Sc on O (+)."]}, "run_times": {"this_property": ["Our DFT code, r²SCAN single point (14 atoms, 4×4×4 k-mesh): 3 s on 4 vCPUs (AMD EPYC 9R45).", "Our DFT code, HSE06 single point (14 atoms, 3×3×3 k-mesh): 9 s on 16 vCPUs (AMD EPYC).", "Our DFT code, r²SCAN single point with band energies (14 atoms, 5×5×5 k-mesh, bands at 4 k-points): 6 s on 4 vCPUs (Intel Xeon Platinum 8375C).", "Our DFT code, r²SCAN DFPT Γ-point phonons, permittivity and Born charges with their ground state (14 atoms, 4×4×4 k-mesh, further k-points of its own for the field's response): 87 s on 4 vCPUs (Intel Xeon Platinum 8375C).", "pydefect, finite-size charge corrections, 98 runs: 1 to 5 s each on 4 vCPUs (AMD EPYC), summing to 4.7 min.", "Our DFT code, r²SCAN DFPT permittivity and Born charges with their ground state (14 atoms, 4×4×4 k-mesh, further k-points of its own for the field's response): 38 s on 4 vCPUs (AMD EPYC 7R43).", "Our DFT code, RPA@r²SCAN dielectric matrix at one q-point with its ground state (14 atoms, 4 k-points, 693 empty bands, 150 eV screening cutoff): 6 s on 16 vCPUs (AMD EPYC).", "Our DFT code, DD-RSH-CAM single point (14 atoms, 3×3×3 k-mesh): 6 s on 16 vCPUs (Intel Xeon 6975P-C).", "Its runs, timed or not, include those on the perfect crystal, and any on an element, but not those behind its hull of competing phases."]}}